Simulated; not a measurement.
{"series": "Ions by the loss of X from Zn(OtBu)X, in the gas", "what_changes": "the ligand X", "about": "These values are gathered from the members' own records, and the series may have further members that aren't given here. A pair of members is compared in the methods that have both. The methods disagree on it if two put it in opposite orders, each by more than any stated margin, and it's otherwise too close to tell if one is within that margin. Signs are counted likewise. A percentage is null where the mean size is within the margin. Agreement between methods doesn't show that they're right.", "quantities": [{"quantity": "the threshold at 0 K of dissociative attachment, with the electron on what is lost, in eV", "methods_and_checks": ["A threshold is the least energy that an electron has to bring for the parts at rest, with no barrier or resonance calculated, and a negative one means that the step gives out energy. Single points in PySCF, in a triple-zeta basis with diffuse functions (quadruple zeta for CCSD(T)), on ωB97X-D3(BJ) structures, with a shared spin–orbit shift and, unless the value is vertical, zero-point energy. A member may never have been made. Each ion has the lowest form that any start reached. Other isomers weren't searched for, and may lie lower. Thresholds of attachment aren't checked against measurements."], "members": [{"member": "e⁻ + ZnH(OtBu) → Zn(OtBu) + H⁻ (X = H)", "ωB97M-V": 2.73, "PBE0-D3(BJ)": 2.72, "r²SCAN-D4": 2.68, "B2GP-PLYP-D3(BJ)": 2.85, "CCSD(T)": 2.74}, {"member": "e⁻ + ZnMe(OtBu) → Zn(OtBu) + CH3⁻ (X = Me)", "ωB97M-V": 3.21, "PBE0-D3(BJ)": 3.2, "r²SCAN-D4": 3.13, "B2GP-PLYP-D3(BJ)": 3.2}, {"member": "e⁻ + ZnEt(OtBu) → Zn(OtBu) + C2H5⁻ (X = Et)", "ωB97M-V": 3.23, "PBE0-D3(BJ)": 3.23, "r²SCAN-D4": 3.16, "B2GP-PLYP-D3(BJ)": 3.25}, {"member": "e⁻ + ZnCl(OtBu) → Zn(OtBu) + Cl⁻ (X = Cl)", "ωB97M-V": 0.94, "PBE0-D3(BJ)": 0.92, "r²SCAN-D4": 0.88, "B2GP-PLYP-D3(BJ)": 0.93}, {"member": "e⁻ + Zn(OtBu)2 → Zn(OtBu) + OtBu⁻ (X = OtBu, tert-butoxo)", "ωB97M-V": 1.93, "PBE0-D3(BJ)": 1.86, "r²SCAN-D4": 1.82, "B2GP-PLYP-D3(BJ)": 1.94}], "agreement": {"margin": 0.05, "all methods": {"on_each_member's_sign": {"agree": 5, "disagree": 0}, "on_each_pair's_order": {"agree": 9, "disagree": 0, "too_close_to_tell": 1}}, "PBE0-D3(BJ) against ωB97M-V": {"on_each_member's_sign": {"agree": 5, "disagree": 0}, "on_each_pair's_order": {"agree": 9, "disagree": 0, "too_close_to_tell": 1}, "mean_difference": -0.022, "mean_absolute_difference_as_percent_of_the_mean_size": 0.9, "mean_absolute_difference_in_changes_between_members_as_percent_of_their_mean_size": 2.6}, "r²SCAN-D4 against ωB97M-V": {"on_each_member's_sign": {"agree": 5, "disagree": 0}, "on_each_pair's_order": {"agree": 9, "disagree": 0, "too_close_to_tell": 1}, "mean_difference": -0.074, "mean_absolute_difference_as_percent_of_the_mean_size": 3.1, "mean_absolute_difference_in_changes_between_members_as_percent_of_their_mean_size": 2.4}, "B2GP-PLYP-D3(BJ) against ωB97M-V": {"on_each_member's_sign": {"agree": 5, "disagree": 0}, "on_each_pair's_order": {"agree": 9, "disagree": 0, "too_close_to_tell": 1}, "mean_difference": 0.026, "mean_absolute_difference_as_percent_of_the_mean_size": 1.4, "mean_absolute_difference_in_changes_between_members_as_percent_of_their_mean_size": 4.9}}}, {"quantity": "the threshold at 0 K of dissociative ionisation, in eV", "methods_and_checks": ["A threshold is the least energy that an electron has to bring for the parts at rest, with no barrier or resonance calculated, and a negative one means that the step gives out energy. Single points in PySCF, in a triple-zeta basis with diffuse functions (quadruple zeta for CCSD(T)), on ωB97X-D3(BJ) structures, with a shared spin–orbit shift and, unless the value is vertical, zero-point energy. A member may never have been made. Each ion has the lowest form that any start reached. Other isomers weren't searched for, and may lie lower. The check that follows covers only the members that are marked as within it. On 16 measured thresholds of dissociative ionisation (of halomethanes, three hydrides and three carbonyls), ωB97M-V is off by a mean of 0.25 eV (2.1%), which passes the limit of 3% that was set beforehand, as do its trends."], "members": [{"member": "e⁻ + ZnH(OtBu) → Zn(OtBu)⁺ + H + 2 e⁻ (X = H)", "note": "In ωB97M-V the form found of Zn(OtBu)⁺ lies 0.97 eV above Zn and OtBu⁺ (rearranged), so it's at best metastable, and a loose complex of those would be lower.", "ωB97M-V": 11.5, "PBE0-D3(BJ)": 11.28, "r²SCAN-D4": 11.39, "B2GP-PLYP-D3(BJ)": 11.34, "CCSD(T)": 11.41}, {"member": "e⁻ + ZnMe(OtBu) → Zn(OtBu)⁺ + CH3 + 2 e⁻ (X = Me)", "note": "In ωB97M-V the form found of Zn(OtBu)⁺ lies 0.97 eV above Zn and OtBu⁺ (rearranged), so it's at best metastable, and a loose complex of those would be lower.", "ωB97M-V": 11.27, "PBE0-D3(BJ)": 11.1, "r²SCAN-D4": 11.02, "B2GP-PLYP-D3(BJ)": 11.14}, {"member": "e⁻ + ZnEt(OtBu) → Zn(OtBu)⁺ + C2H5 + 2 e⁻ (X = Et)", "note": "In ωB97M-V the form found of Zn(OtBu)⁺ lies 0.97 eV above Zn and OtBu⁺ (rearranged), so it's at best metastable, and a loose complex of those would be lower.", "ωB97M-V": 10.99, "PBE0-D3(BJ)": 10.81, "r²SCAN-D4": 10.75, "B2GP-PLYP-D3(BJ)": 10.89}, {"member": "e⁻ + ZnCl(OtBu) → Zn(OtBu)⁺ + Cl + 2 e⁻ (X = Cl)", "note": "In ωB97M-V the form found of Zn(OtBu)⁺ lies 0.97 eV above Zn and OtBu⁺ (rearranged), so it's at best metastable, and a loose complex of those would be lower.", "ωB97M-V": 12.53, "PBE0-D3(BJ)": 12.41, "r²SCAN-D4": 12.48, "B2GP-PLYP-D3(BJ)": 12.42}, {"member": "e⁻ + Zn(OtBu)2 → Zn(OtBu)⁺ + OtBu + 2 e⁻ (X = OtBu, tert-butoxo)", "note": "In ωB97M-V the form found of Zn(OtBu)⁺ lies 0.97 eV above Zn and OtBu⁺ (rearranged), so it's at best metastable, and a loose complex of those would be lower.", "ωB97M-V": 11.72, "PBE0-D3(BJ)": 11.5, "r²SCAN-D4": 11.55, "B2GP-PLYP-D3(BJ)": 11.76}], "agreement": {"margin": 0.05, "all methods": {"on_each_member's_sign": {"agree": 5, "disagree": 0}, "on_each_pair's_order": {"agree": 10, "disagree": 0}}, "PBE0-D3(BJ) against ωB97M-V": {"on_each_member's_sign": {"agree": 5, "disagree": 0}, "on_each_pair's_order": {"agree": 10, "disagree": 0}, "mean_difference": -0.182, "mean_absolute_difference_as_percent_of_the_mean_size": 1.6, "mean_absolute_difference_in_changes_between_members_as_percent_of_their_mean_size": 7.1}, "r²SCAN-D4 against ωB97M-V": {"on_each_member's_sign": {"agree": 5, "disagree": 0}, "on_each_pair's_order": {"agree": 10, "disagree": 0}, "mean_difference": -0.164, "mean_absolute_difference_as_percent_of_the_mean_size": 1.4, "mean_absolute_difference_in_changes_between_members_as_percent_of_their_mean_size": 15.0}, "B2GP-PLYP-D3(BJ) against ωB97M-V": {"on_each_member's_sign": {"agree": 5, "disagree": 0}, "on_each_pair's_order": {"agree": 10, "disagree": 0}, "mean_difference": -0.092, "mean_absolute_difference_as_percent_of_the_mean_size": 0.9, "mean_absolute_difference_in_changes_between_members_as_percent_of_their_mean_size": 12.2}}}, {"quantity": "the threshold at 0 K of dissociative attachment, with the electron on what remains, in eV", "methods_and_checks": ["A threshold is the least energy that an electron has to bring for the parts at rest, with no barrier or resonance calculated, and a negative one means that the step gives out energy. Single points in PySCF, in a triple-zeta basis with diffuse functions (quadruple zeta for CCSD(T)), on ωB97X-D3(BJ) structures, with a shared spin–orbit shift and, unless the value is vertical, zero-point energy. A member may never have been made. Each ion has the lowest form that any start reached. Other isomers weren't searched for, and may lie lower. Thresholds of attachment aren't checked against measurements."], "members": [{"member": "e⁻ + ZnH(OtBu) → Zn(OtBu)⁻ + H (X = H)", "ωB97M-V": 1.77, "PBE0-D3(BJ)": 1.69, "r²SCAN-D4": 1.76, "B2GP-PLYP-D3(BJ)": 1.72, "CCSD(T)": 1.76}, {"member": "e⁻ + ZnMe(OtBu) → Zn(OtBu)⁻ + CH3 (X = Me)", "ωB97M-V": 1.55, "PBE0-D3(BJ)": 1.51, "r²SCAN-D4": 1.39, "B2GP-PLYP-D3(BJ)": 1.52}, {"member": "e⁻ + ZnEt(OtBu) → Zn(OtBu)⁻ + C2H5 (X = Et)", "ωB97M-V": 1.27, "PBE0-D3(BJ)": 1.23, "r²SCAN-D4": 1.12, "B2GP-PLYP-D3(BJ)": 1.27}, {"member": "e⁻ + ZnCl(OtBu) → Zn(OtBu)⁻ + Cl (X = Cl)", "ωB97M-V": 2.81, "PBE0-D3(BJ)": 2.82, "r²SCAN-D4": 2.85, "B2GP-PLYP-D3(BJ)": 2.8}, {"member": "e⁻ + Zn(OtBu)2 → Zn(OtBu)⁻ + OtBu (X = OtBu, tert-butoxo)", "ωB97M-V": 1.99, "PBE0-D3(BJ)": 1.91, "r²SCAN-D4": 1.93, "B2GP-PLYP-D3(BJ)": 2.13}], "agreement": {"margin": 0.05, "all methods": {"on_each_member's_sign": {"agree": 5, "disagree": 0}, "on_each_pair's_order": {"agree": 10, "disagree": 0}}, "PBE0-D3(BJ) against ωB97M-V": {"on_each_member's_sign": {"agree": 5, "disagree": 0}, "on_each_pair's_order": {"agree": 10, "disagree": 0}, "mean_difference": -0.046, "mean_absolute_difference_as_percent_of_the_mean_size": 2.7, "mean_absolute_difference_in_changes_between_members_as_percent_of_their_mean_size": 6.2}, "r²SCAN-D4 against ωB97M-V": {"on_each_member's_sign": {"agree": 5, "disagree": 0}, "on_each_pair's_order": {"agree": 10, "disagree": 0}, "mean_difference": -0.068, "mean_absolute_difference_as_percent_of_the_mean_size": 4.5, "mean_absolute_difference_in_changes_between_members_as_percent_of_their_mean_size": 15.3}, "B2GP-PLYP-D3(BJ) against ωB97M-V": {"on_each_member's_sign": {"agree": 5, "disagree": 0}, "on_each_pair's_order": {"agree": 10, "disagree": 0}, "mean_difference": 0.01, "mean_absolute_difference_as_percent_of_the_mean_size": 2.4, "mean_absolute_difference_in_changes_between_members_as_percent_of_their_mean_size": 11.6}}}]}